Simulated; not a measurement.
{"formula": "Y2Th", "space_group": "R-3m", "property": "orbital make-up of the electronic states", "method": {"name": "r²SCAN, with Löwdin's projections of the states", "program": "our DFT code", "known_error": "In our tests on 61 crystals, our DFT code and VASP agreed within 0.05 eV on a centre and 1 point on a share nine times in ten, but another choice of orbitals often changes a share by 10 to 60% of itself, and typically moves a centre by 0.1 eV, or by 0.3 for an early metal's d and 0.7 for a metal's p."}, "notes": ["Our DFT code projects the states on free atoms' orbitals, made orthogonal by Löwdin's method, and our own script averages over energy, so counts and shares are approximate.", "A shell's centre is the mean energy of the middle 80% of its filled states, over all its element's atoms, and its marks are the means around their 10% and 90% points. Its count includes its share of the bonds, so a formally empty shell has one too.", "Energies are from the Fermi level, and states are counted down to −12 eV, or −17 for Y 4d and Th 6d. A shell may have gaps between its marks, so its centre is a mean and needn't be a level. Weight in a distant band can pull a mark far out, and the centre too.", "Densities of states are of both spins, and are converged to about 5%, except beside narrow peaks and in dips. Those at the Fermi level are averaged over about 0.1 eV, so beside a steep edge they take in its tail.", "The rest of the states lies in shells that aren't named, such as most elements' outer s, or in no orbital, as between the atoms. Most metals' empty p shells aren't projected on, so their neighbours' counts and shares take in part of that weight.", "The d shells of Y and Th are wide enough to take in part of the neighbours' states, so their weight in the filled states and at the Fermi level can be too high.", "The f shell of Th is empty in the free atom, so its count is mixed in from other states, and its weight in the filled states and at the Fermi level depends much on the projection.", "These states are calculated without spin–orbit coupling, which would split Th 5f and Th 6d."], "structure": {"cell": {"a": 3.62, "c": 25.75}, "sites": [["Y", "6c", 0, 0, 0.2243], ["Th", "3a", 0, 0, 0]], "relaxed_in": "r²SCAN", "starting_structure": "a calculated one, made by putting other elements into a structure from the Materials Project or the Crystallography Open Database and relaxing it with the learned potential PET-OMat"}, "values": {"filled_shells": {"Y 4d": {"electrons_per_atom": 2.0, "centre_eV": -0.99, "lower_mark_eV": -2.2, "upper_mark_eV": -0.2}, "Th 6d": {"electrons_per_atom": 3.1, "centre_eV": -1.37, "lower_mark_eV": -2.4, "upper_mark_eV": -0.3}, "Th 5f": {"electrons_per_atom": 0.4, "centre_eV": -0.64, "lower_mark_eV": -1.6, "upper_mark_eV": -0.1}}, "states_at_the_fermi_level_per_eV_per_atom": 1.12, "mean_states_per_eV_per_atom_in_ranges_from_the_fermi_level": {"−1.5 to 0 eV": 1.27, "−0.3 to 0 eV": 1.2, "0 to 0.3 eV": 1.26, "0 to 1.5 eV": 1.37}, "shares_at_the_fermi_level_percent": {"Y 4d": 54, "Th 6d": 24, "Th 5f": 10, "the rest": 12}, "states_at_the_fermi_level_per_eV_per_atom_of_its_element": {"Y 4d": 0.9, "Th 6d": 0.79, "Th 5f": 0.35}}, "ground_state": {"method": "r²SCAN", "program": "our DFT code", "energy_above_hull_meV_per_atom": 8, "magnetic_order": "none"}, "notes_on_the_results": {"notes": ["Within 1.5 eV of the Fermi level the density of states, per eV and atom and averaged over about 0.1 eV, is highest (2.19) at the upper end of that range. Within 1.5 eV of the Fermi level it is lowest (0.84) at +1.00 eV."]}, "run_times": {"this_property": ["Our DFT code, r²SCAN single point with density of states (3 atoms, 11×11×11 k-mesh, 21×21×21 k-mesh for the density of states): 20 s on 16 vCPUs (Intel Xeon)."]}}